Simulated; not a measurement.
{"formula": "LiGeBO4", "space_group": "I-4", "property": "point defect", "of": {"defect": "Li on Ge's site"}, "method": {"name": "r²SCAN supercell at one k-point, searched from several starting structures in PBEsol, corrected for its size, and set against HSE06's band edges", "program": "VASP 6.6.1, with our DFT code for the band edges and the permittivity, and pydefect 0.10.1 for the correction"}, "notes": ["Charges from +3 to −3 were calculated, in a supercell of 91 atoms whose images lie 10.1 Å apart. There, at one mean-value k-point, away from Γ, VASP relaxed 30 defect structures with PBEsol, and then, with r²SCAN, the best at each charge that the defect held. A relaxation stops, often at its first step in the second functional, once it is predicted to gain under 4 meV more in the first or 8 meV in the second, and that gain is counted. One that runs out of steps may have up to 50 meV left. The size correction (after Kumagai and Oba) uses a static permittivity of 6.0 to 6.9 by axis.", "Each charge's spin was chosen at a k-point that splits degenerate levels, and in PBEsol unless another came close there, so a higher one may be the true one. Only the nearest neighbours are listed, so longer bonds may be left out.", "The remaining notes are on the crystal's structure and ground state.", "The gap in r²SCAN is typically 20 to 30% too narrow, by our tests."], "caution": "Some of these results are doubtful; see the notes after them.", "structure": {"cell": {"a": 4.496, "c": 6.909}, "sites": [["Li", "2a", 0, 0, 0], ["Ge", "2b", 0, 0, 0.5], ["B", "2c", 0, 0.5, 0.25], ["O", "8g", 0.1706, 0.287, 0.3679]], "relaxed_in": "r²SCAN", "starting_structure": "a measured one from the Crystallography Open Database"}, "values": {"stable_charges": null, "transition_levels": null, "formation_energy_with_fermi_level_at_valence_band_top_eV": null, "formation_energy_with_fermi_level_in_mid_gap_eV": null}, "ground_state": {"method": "r²SCAN", "program": "our DFT code", "energy_above_hull_meV_per_atom": 0, "magnetic_order": "none"}, "notes_on_the_results": {"notes": ["The band edges are HSE06's, by our DFT code, 6.8 eV apart. Aligned by the mean electrostatic potential, HSE06's valence-band top lies 0.88 eV below r²SCAN's, and its conduction-band bottom 0.38 eV above r²SCAN's, whose gap is 5.52 eV with the supercell's settings. Unless it is said below, a deep level stays put while those edges move, so its depth changes by that edge's shift.", "The defect's levels aren't settled, since at a charge of 0 a run didn't finish or didn't settle.", "The study goes on without counting those runs of the defect, so none of the numbers below is settled. As the Fermi level rises through the gap, the defect's charge goes from +3 to +1, then 0, then −2, then −3. (+3/+1) isn't settled: at a charge of +2, a further electron may well be held like the one before it, but this method can't show by how much. Whatever that state's energy, the charges +3 and +1 cross 0.02 eV above the valence-band top and 6.77 eV below the conduction-band bottom. The charge of +1 may not be stable at all, since the state at a charge of +2 may lie lower. (+1/0) lies 2.02 eV above the valence-band top and 4.77 eV below the conduction-band bottom. (0/−2) isn't settled: it comes out 2.40 eV above the valence-band top and 4.39 eV below the conduction-band bottom, but would move towards the trapped hole's level by as much as that one is too deep, divided by its change of charge. The crossing (0/−3) doesn't depend on that, and lies 3.07 eV above the valence-band top. (−2/−3) lies 4.43 eV above the valence-band top and 2.36 eV below the conduction-band bottom: its hole traps itself on a single O (one with 1 B and 3 Li neighbours). That comes from the closed shell's own orbital, counted from the band edge, which avoids the self-interaction that spreads such a carrier. This level moves with that edge, so HSE06's shift is no part of its depth.", "At a charge of −3, it has 4 O at 1.92 to 1.97 Å, where Ge had 4 O at 1.76 Å, and 2 Li atoms have moved 0.9 Å towards the defect's site. At a charge of 0, with three unpaired electrons and 75% of the atoms' spin on four O, it has 4 O at 1.87 Å, where Ge had 4 O at 1.76 Å. At a charge of +1, with four unpaired electrons and 73% of the atoms' spin on four O, it has 4 O at 1.89 Å, where Ge had 4 O at 1.76 Å. At a charge of +3, with two unpaired electrons and 72% of the atoms' spin on two O, it has 4 O at 1.85 to 2.00 Å, where Ge had 4 O at 1.76 Å, and 2 O atoms have moved 0.7 Å off their sites, and two O have formed a bond of 1.52 Å. At a charge of −2 the defect has the trapped hole. 83% of its orbital is on one O, with 7% on another O nearby. The first O's bond to B, of 1.38 Å, lengthens by 0.07 Å, and its 3 bonds to Li, of 1.87 to 2.11 Å, lengthen by between 0.07 and 0.68 Å. The O moves 0.35 Å relative to those neighbours.", "Formation energy, not settled: 4.01 eV with the Fermi level in mid-gap (3.95 eV at the valence-band top and −5.13 eV at the conduction-band bottom), under the conditions of growth that favour the defect most, with chemical potentials, counted from the elements at 0 K, of −3.05 eV for Li and −3.36 eV for Ge, in equilibrium with O₂ gas at 1000 K and 1 bar, solid LiBO₂ from the Materials Project and solid Li₂GeO₃ from the Materials Project. Under the conditions that favour it least, it costs 2.81 eV more. Where the energy is below zero, the defect would form until it had moved the Fermi level.", "At a charge of 0 the defect can capture an electron from the conduction-band bottom, which frees 4.24 eV. Its luminescence isn't settled, since its levels aren't, so these numbers are only for information. The atoms then move, by 2.0 amu^½ Å in mass-weighted distance, and give 0.76 eV to phonons, so the emission peaks at 3.48 eV. Of that relaxation, 0.37 eV is the correction for the cell's size, mostly for the ions' polarisation beyond it. The motion and its forces are only those within the cell. By the forces that set off that motion, the phonons' mean energy is 88 meV, and so the Huang–Rhys factor is 8.7. That makes the band 0.61 eV wide at half its height in the cold, and 0.63 eV at 300 K. The two states' parabolas cross 4.0 eV up, which is the classical barrier to capture without light. Any error in HSE06's gap passes into these energies. This capture is at the level (0/−1), 2.54 eV above the valence-band top and 4.24 eV below the conduction-band bottom. That isn't among the levels above, since the state at a charge of −1 misses being stable by 0.15 eV where it comes nearest. In that state, with two unpaired electrons and 76% of the atoms' spin on four O, it has 4 O at 1.87 to 1.95 Å, where Ge had 4 O at 1.76 Å.", "At a charge of 0 at least one starting structure didn't settle, or rearranged the whole cell, and is left out.", "These further numbers aren't settled. A state at a charge of +2 isn't counted, since this method can't put a further, loosely held hole on the same footing as the trapped first one. If it is counted, then by r²SCAN's own states, at +3, +2, +1, 0, −1, −2 and −3, without the trapped one, the metastable (+3/+2) lies 0.77 eV above the valence-band top. A carrier in a wide orbital is counted from its band edge there, and moves with it from r²SCAN to HSE06. The energy of so spread a hole depends on the cell. At its one k-point, the perfect crystal's highest filled level lies 0.05 eV below the valence-band top."], "on_the_method": {"known_error": "This sort of defect wasn't checked systematically, but donors' levels deeper than 0.1 eV were 0.4 eV from measured ones on average, and anion vacancies' 0.6 eV; formation energies were 0.5 eV off for Schottky and Frenkel pairs, nearly all in halides, and a like calculation of neutral oxygen vacancies was 0.8 eV off."}}, "run_times": {"this_property": ["Our DFT code, r²SCAN single point (7 atoms, 5×5×5 k-mesh): 3 s on 4 vCPUs (AMD EPYC 9R45).", "Our DFT code, HSE06 single point with band energies (7 atoms, 75 k-points, bands at 3 k-points): 15 s on 16 vCPUs (AMD EPYC).", "Our DFT code, r²SCAN single point with band energies (7 atoms, 245 k-points, bands at 4 k-points): 6 s on 4 vCPUs (AMD EPYC).", "Our DFT code, r²SCAN DFPT Γ-point phonons, permittivity and Born charges with their ground state (7 atoms, 5×5×5 k-mesh, further k-points of its own for the field's response): 13 s on 4 vCPUs (AMD EPYC 9R45).", "pydefect, finite-size charge corrections, 42 runs: 2 to 4 s each on 4 vCPUs, summing to 95 s.", "Its runs, timed or not, include those on the perfect crystal, and any on an element, but not those behind its hull of competing phases."]}}